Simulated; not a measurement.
{"formula": "C7H6CuMo2N4O7", "space_group": "P-1", "property": "altermagnetism and spin splitting", "method": {"name": "r²SCAN+rVV10", "program": "dft", "known_error": "Its classing of a given order agreed with a second analysis for all 137 antiferromagnets in our tests, so it is as sure as the calculated order and structure."}, "notes": ["The remaining notes are on the crystal's structure and ground state.", "r²SCAN binds monovalent Cu in oxides too weakly against divalent Cu and the metal, by about 0.1 eV for each Cu atom in our test against measurement. So it makes Cu₂O unstable against CuO and Cu, though the real one is stable.", "Without a U, the gap in r²SCAN+rVV10 of a compound with moments on an open d shell can be several times too narrow.", "r²SCAN+rVV10 can choose the wrong magnetic order, or give one to a crystal that really has none."], "values": {"is_altermagnet": false, "largest_spin_moment_within_a_sphere_μB": 0.64}, "structure": {"cell": {"a": 5.088, "b": 9.415, "c": 12.194, "alpha": 110.54, "beta": 94.09, "gamma": 90.74}, "sites": [["Cu", "2i", 0.2483, 0.0719, 0.1193], ["Mo", "2i", 0.1728, 0.0662, 0.7229], ["Mo", "2i", 0.3713, 0.1177, 0.4395], ["C", "2i", 0.0361, 0.6557, 0.7192], ["C", "2i", 0.0667, 0.5007, 0.6646], ["C", "2i", 0.1963, 0.7355, 0.0229], ["C", "2i", 0.2744, 0.5477, 0.2335], ["C", "2i", 0.306, 0.3926, 0.182], ["C", "2i", 0.3114, 0.6096, 0.9486], ["C", "2i", 0.4958, 0.3281, 0.0991], ["O", "2i", 0.0436, 0.1605, 0.4126], ["O", "2i", 0.0543, -0.0029, 0.8297], ["O", "2i", 0.1227, 0.8777, 0.3373], ["O", "2i", 0.3148, 0.2409, 0.8062], ["O", "2i", 0.3398, 0.0447, 0.5685], ["O", "2i", 0.4883, 0.9265, 0.7078], ["O", "2i", 0.485, 0.7069, 0.4841], ["N", "2i", 0.0913, 0.5949, 0.3092], ["N", "2i", 0.1516, 0.2926, 0.2077], ["N", "2i", 0.3136, 0.8637, 0.0194], ["N", "2i", 0.4991, 0.175, 0.055], ["H", "2i", 0.0354, 0.7421, 0.077], ["H", "2i", 0.0832, 0.716, 0.3442], ["H", "2i", 0.1642, 0.738, 0.7037], ["H", "2i", 0.2137, 0.4527, 0.603], ["H", "2i", 0.2662, 0.4907, 0.9303], ["H", "2i", 0.3942, 0.6338, 0.2174]], "relaxed_in": "r²SCAN+rVV10", "starting_structure": "a measured one from the Crystallography Open Database"}, "ground_state": {"method": "r²SCAN+rVV10", "program": "dft", "energy_above_hull_meV_per_atom": 199, "magnetic_order": "antiferromagnetic"}, "notes_on_the_results": {"notes": ["In the calculated order, spins are opposed in all of the Cu–Cu pairs at 3.58 Å and in all at 3.90 Å. The real crystal's pattern can be another.", "It isn't an altermagnet, since an inversion takes one spin's atoms to the other's, which makes the two spins' bands the same at every k-point. None of the orders that were searched is one.", "The remaining notes are on the crystal's structure and ground state.", "Its volume ends 7% smaller than in the measured structure from which it began. The calculation leaves out thermal and zero-point expansion."]}}